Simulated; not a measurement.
{"formula": "ZrCo4Si2", "space_group": "P4_2/mnm", "property": "electric field gradients and quadrupole couplings", "method": {"name": "r²SCAN", "program": "dft", "known_error": "In our tests on 74 crystals, none a known magnet or with a U, 83 quadrupole couplings lay typically 10% from the measured ones, but small ones can be far off, and in four salts with nearly degenerate d orbitals Fe's Mössbauer splittings were mostly 1.6 to 3 times too large."}, "notes": ["The gradients are for atoms at rest. Vzz is the tensor's principal value of largest size. A coupling is the size of eQVzz/h, for the isotope's tabulated quadrupole moment Q (Stone, IAEA, INDC(NDS)-0833, 2021).", "The gradients are those of the magnetic state, whose order, uneven filling of the orbitals or slight distortion can give a site a gradient or an asymmetry that the structure's symmetry forbids. Where it makes a site's atoms differ, the largest is given. An NQR line leaves out the hyperfine field of that order, which would split it.", "The remaining notes are on the crystal's structure and ground state.", "r²SCAN puts the magnetic metals Cr, Fe and Co too low in energy beside many of their compounds, so one that has been made can seem unstable, most of all where that element is among its competing phases.", "r²SCAN can give a metal moments that are too large, or that the real one lacks, and can choose the wrong order."], "caution": "Some of these results are doubtful; see the notes after them.", "values": {"sites": {"Zr": {"Vzz_1e21_V_per_m2": 3.75, "asymmetry": 0.08, "isotope": "91Zr", "quadrupole_coupling_size_MHz": 15.9, "highest_NQR_line_MHz": 4.78}, "Co": {"Vzz_1e21_V_per_m2": -1.44, "asymmetry": 0.99, "isotope": "59Co", "quadrupole_coupling_size_MHz": 14.6, "highest_NQR_line_MHz": 2.81}, "Si": {"Vzz_1e21_V_per_m2": -1.08, "asymmetry": 0.08}}}, "structure": {"cell": {"a": 6.867, "c": 3.751}, "sites": [["Zr", "2a", 0, 0, 0], ["Co", "8i", 0.1515, 0.5919, 0], ["Si", "4f", 0.2848, 0.2848, 0]], "relaxed_in": "r²SCAN", "starting_structure": "a calculated one from the Alexandria database"}, "ground_state": {"method": "r²SCAN", "program": "dft", "energy_above_hull_meV_per_atom": 54, "magnetic_order": "ferromagnetic"}, "notes_on_the_results": {"notes": ["At Co, a coarser mesh of k-points changes the gradient by 6%.", "By Löwdin's projections, Co's d orbitals hold 7.83 electrons, and dxy + dx²−y² − (dxz + dyz)/2 − dz² is −0.09, with z along the axis of Vzz. These counts move charge from anions to cations, so they compare only between sites with like neighbours, and to about 0.03 electron. A positive imbalance makes Vzz more positive, but uneven p orbitals, which aren't counted, often outweigh it.", "At Zr and Si, a coarser mesh of k-points may change the gradient by up to a quarter, or by 0.04 × 10²¹ V/m² where it is small.", "Where the asymmetry is near 1, Vzz's sign and axis say little."]}, "run_times": {"this_property": ["r²SCAN single point with electric field gradients, 2 runs (14 atoms, spin-polarised): 34 s (450 k-points) and 41 s (1,078 k-points) on 16 vCPUs (AMD EPYC).", "r²SCAN single point (14 atoms, 512 k-points, spin-polarised): 34 s on 16 vCPUs (AMD EPYC).", "Together these used 29 vCPU-minutes."]}}